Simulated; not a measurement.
{"title": "On HfF₄(100), Zn(C₂H₅)₂ hands one C₂H₅ to one Hf atom, and leaves with one of the surface's halogen atoms", "sort": "barrier of a ligand exchange", "process": "A model of a step in thermal atomic layer etching. Materials and reagents are varied systematically, so this pair needn't be a known or workable etch.", "equation": "F* + Zn(C₂H₅)₂ → C₂H₅* + ZnF(C₂H₅)", "notation": "A star marks what is bound to the surface. Each gas is the one written molecule, though some would condense or form dimers, as those of Al and Ga do strongly.", "surface": "HfF₄(100). The reacting atom is one of the top Hf atoms, chosen for its low coordination. It starts with 6 F as neighbours, of which 1 F is terminal. Only paths that hand the ligand to that atom were searched.", "series": [{"series": "On fluorides and fluorinated surfaces, Zn(C₂H₅)₂ hands one C₂H₅ to a metal atom, and leaves with one of the surface's halogen atoms", "what_changes": "the surface", "here": "HfF₄(100)"}, {"series": "On surfaces of HfF₄, Zn(C₂H₅)₂ hands one C₂H₅ to a metal atom, and leaves with one of the surface's halogen atoms", "what_changes": "the face or the site", "here": "HfF₄(100)"}, {"series": "On HfF₄(100), ZnL₂ hands one L to one Hf atom, and leaves with one of the surface's halogen atoms", "what_changes": "the ligand L", "here": "C₂H₅"}], "method": {"slab": "The slab was cut from the crystal, at r²SCAN+rVV10's lattice, as a stoichiometric and nonpolar one whose ending the learned potential PET-MAD chose. Both its sides were relaxed in r²SCAN+rVV10 before its lowest atoms were held. For this record DFT relaxed all but the 54 held atoms of the slab's 160 (Hf₃₂F₁₂₈), in a periodic cell of 12.51 by 12.51 Å at 104° (1.52 nm²) that is 30 Å high.", "dft": "Plane-wave PAW DFT, with a cutoff of 570 eV (around which the plane waves fade out), the Γ point alone, Gaussian smearing of 0.02 eV and a dipole correction. Each gas is one molecule in a box, at the same cutoff. Structures were converged on r²SCAN+rVV10's own forces, to 0.03 eV/Å unless a doubt says otherwise, by our optimiser, in which a learned potential only chooses the next point. Each energy is then a single point with a search for lower electronic states, magnetic ones included. The values in HSE06-D3(BJ), rev-vdW-DF2, RPBE and ωB97M-V are such single points on r²SCAN+rVV10's structures, and not those methods' own minima or saddles. RPBE has no dispersion term, so can put a state that dispersion binds, as it does a large adsorbed molecule, far too high.", "search": "Paths were searched with the potential PET-MAD (PET-MAD-S 1.6, learned from r²SCAN without spin), with D3(BJ) added. From 30 choices of reacting atoms it relaxed 224 poses with the bonds half made, tried to climb from 44 of them to saddles, and drove the bonds from 20 other starts, and found 46 paths, repeats included. The choices were of these sorts: Zn goes to a terminal F of the same Hf atom; Zn goes to a terminal F that isn't bonded to that Hf atom; Zn goes to a bridging F of the same Hf atom; Zn goes to a bridging F that isn't bonded to that Hf atom. 7 of the lowest paths were then tried in DFT. The record gives one that runs downhill from the gas if there is one, and otherwise the lowest, preferring those without side reactions. Each saddle has a negative curvature in DFT, and was followed down on both sides. A lower path, or another reaction altogether, may exist. Any barrier between the gas and the path's start wasn't searched for in DFT. Where a path's products lie above its saddle, it was ranked mostly by their energy in the potential. The potential also searched for deeper bound states, from about 30 starts in which the ligand had already passed. In r²SCAN+rVV10, none had a rise to the products over 0.1 eV above the path's largest.", "zero_point_terms": "They are harmonic, from the vibrations of 18 atoms at and around the reacting bonds, with all the others held. None is given for a value whose free molecule isn't wholly among those atoms.", "warnings": "The optimiser's points go through the program's interface for dynamics, which can warn of a trajectory's energy whenever the search jumps to an unrelated structure. A real change of electronic state at a given structure shows against its single point, and is then listed as a doubt."}, "known_errors": ["This sort missed our check against the temperatures at which chlorosilanes begin to exchange Cl for F on fluoride powders, which tests only an order. Over 14 cases, the path's highest point over the free reagent in r²SCAN+rVV10 put 16 of 22 like pairs (73%) in the measured order, where the mark was 75% and chance gives 50%. No other reagent or sort of surface was tested. Si(CH₃)₄, which doesn't react, lay above SiCl₄ on 5 of the 5 fluorides that have both values, where the mark was 5 of 6. No single step's measured barrier was found.", "A search with twice the effort and another seed led DFT to a highest saddle or a product over 0.1 eV lower in 8 of 28 repeated cases (by up to 1.19 eV), and to another sort of outcome in 3. On bare oxides alone, it found a lower one in 4 of 7. A finer k-mesh changed 14 cases' energies by 0.003 eV on average (0.4% of their mean size), and by at most 0.01.", "Molecules and crystals passed our check of the changes between like cases, against measured or tabulated enthalpies, which include the vibrations that these energies lack. r²SCAN+rVV10's mean errors, with their shares of the enthalpies' mean size, were 0.17 eV (5%) for 19 sublimations of halides, 0.10 eV (9%) for 13 gaseous dimers and adducts, 0.31 eV (33%) for 9 gas reactions that each exchange two to four F for Cl (half of it from InF₃ alone) and 0.33 eV (35%) for 4 reactions that form gaseous acetylacetonates. In the first two groups its values mostly lie above the enthalpies. On r²SCAN+rVV10's structures the four shares were 4, 8, 50 and 52% in HSE06-D3(BJ); 11, 10, 39 and 46% in rev-vdW-DF2; 43, 42, 41 and 53% in RPBE; 4, 5, 35 and 24% in ωB97M-V.", "Energies are electronic ones, extrapolated to no smearing, with no zero-point, thermal or entropy terms and no spin–orbit coupling. They hold for this slab and coverage, and the slab's size wasn't varied for this case."], "doubts": ["Some of these results are doubtful; see the notes after them."], "reacting_bonds": {"site_and_mechanism": "Zn goes to a terminal F of the same Hf atom", "bonds_to_form": ["C169–Hf30", "Zn161–F148"], "bonds_to_break": ["Zn161–C169"], "bonds_free_to_break_or_stay": ["F148–Hf30"]}, "outcome": "One saddle was found on the path. The step's largest rise is from the path's end to the products apart.", "values": [{"quantity": "barrier", "definition": "The energy of the saddle less that of the adsorbed complex. The path itself starts 0.08 eV above the latter, and no barrier between those two was calculated.", "eV": {"r²SCAN+rVV10": 0.1, "HSE06-D3(BJ)": 0.17, "rev-vdW-DF2": 0.32, "RPBE": 0.46, "ωB97M-V": 0.11}, "agreement": "The slab's 4 methods with dispersion span 0.22 eV.", "zero_point_term_to_add_eV": {"r²SCAN+rVV10": -0.01}}, {"quantity": "saddle's energy from the gas", "definition": "The energy of the saddle less that of the reactants apart. It's negative where the saddle lies below the gas's level.", "eV": {"r²SCAN+rVV10": -0.78, "HSE06-D3(BJ)": -0.62, "rev-vdW-DF2": -0.26, "RPBE": 0.91, "ωB97M-V": -0.73}, "agreement": "The slab's 4 methods with dispersion agree on the sign, and span 0.52 eV, or 67% of r²SCAN+rVV10's value. RPBE, without dispersion, has the opposite sign to r²SCAN+rVV10."}, {"quantity": "reverse barrier", "definition": "The energy of the saddle less that of the path's end.", "eV": {"r²SCAN+rVV10": 0.37, "HSE06-D3(BJ)": 0.41, "rev-vdW-DF2": 0.39, "RPBE": 0.37, "ωB97M-V": 0.38}, "agreement": "The slab's 4 methods with dispersion span 0.04 eV, or 11% of r²SCAN+rVV10's value.", "zero_point_term_to_add_eV": {"r²SCAN+rVV10": 0.01}}, {"quantity": "largest rise", "definition": "Each method's own largest rise from one state to a later one, between the reactants and the products, among the states that it calculated. In r²SCAN+rVV10 it's from the path's end to the products apart.", "eV": {"r²SCAN+rVV10": 2.01, "HSE06-D3(BJ)": 1.89, "rev-vdW-DF2": 1.59, "RPBE": 1.37, "ωB97M-V": 1.98}, "agreement": "The slab's 4 methods with dispersion span 0.42 eV, or 21% of r²SCAN+rVV10's value."}, {"quantity": "adsorption energy", "definition": "The energy of the adsorbed complex less that of the reactants apart. It's negative where the gas binds, before it reacts. Only places near the reacting sites were searched.", "eV": {"r²SCAN+rVV10": -0.88, "HSE06-D3(BJ)": -0.79, "rev-vdW-DF2": -0.58, "RPBE": 0.45, "ωB97M-V": -0.84}, "agreement": "The slab's 4 methods with dispersion agree on the sign, and span 0.30 eV, or 34% of r²SCAN+rVV10's value. RPBE, without dispersion, has the opposite sign to r²SCAN+rVV10."}, {"quantity": "reaction energy", "definition": "The energy of the products apart less that of the reactants apart. It's negative where the step releases energy. The surface after was relaxed from this path's end, and may not be in its lowest form.", "eV": {"r²SCAN+rVV10": 0.86, "HSE06-D3(BJ)": 0.87, "rev-vdW-DF2": 0.94, "RPBE": 1.37, "ωB97M-V": 0.88}, "agreement": "The slab's 4 methods with dispersion agree on the sign, and span 0.08 eV, or 9% of r²SCAN+rVV10's value. RPBE, without dispersion, has the same sign as r²SCAN+rVV10."}, {"quantity": "reaction energy before anything leaves", "definition": "The energy of the path's end less that of the reactants apart.", "eV": {"r²SCAN+rVV10": -1.15, "HSE06-D3(BJ)": -1.03, "rev-vdW-DF2": -0.65, "RPBE": 0.54, "ωB97M-V": -1.11}, "agreement": "The slab's 4 methods with dispersion agree on the sign, and span 0.50 eV, or 43% of r²SCAN+rVV10's value. RPBE, without dispersion, has the opposite sign to r²SCAN+rVV10."}, {"quantity": "desorption energy of what leaves", "definition": "The energy of the products apart less that of the path's end. It includes the surface's relaxation afterwards, and no barrier to it was searched for.", "eV": {"r²SCAN+rVV10": 2.01, "HSE06-D3(BJ)": 1.89, "rev-vdW-DF2": 1.59, "RPBE": 0.84, "ωB97M-V": 1.98}, "agreement": "The slab's 4 methods with dispersion agree on the sign, and span 0.42 eV, or 21% of r²SCAN+rVV10's value. RPBE, without dispersion, has the same sign as r²SCAN+rVV10."}], "rate_constants": {"about": "log₁₀ of rates in s⁻¹ over one saddle at one site, by harmonic transition-state theory. Each takes its method's energies, and r²SCAN+rVV10's quantum vibrations of the atoms that the zero-point terms cover, with those under 50 cm⁻¹ raised to that. The spread is that of the methods with dispersion. It isn't the whole error, since tunnelling, other paths, anharmonic motion and the other atoms' entropy are left out. None is given where a barrier is too low for the theory, or from a molecule that the method binds by under 3kT. They haven't been checked against measurements, and aren't rates of growth or etching.", "tables": [{"of": "From the adsorbed complex over the saddle. The molecule can desorb instead, so this doesn't rank gases by how readily they react. The products lie above this saddle, so the whole step can be far slower.", "rates": [{"celsius": 150, "log10_per_second": {"r²SCAN+rVV10": 10.9, "HSE06-D3(BJ)": 10.0, "rev-vdW-DF2": 8.3, "RPBE": null, "ωB97M-V": 10.8}, "spread_in_decades": 2.6}, {"celsius": 250, "log10_per_second": {"r²SCAN+rVV10": 11.1, "HSE06-D3(BJ)": 10.4, "rev-vdW-DF2": 9.0, "RPBE": null, "ωB97M-V": 11.0}, "spread_in_decades": 2.1}, {"celsius": 350, "log10_per_second": {"r²SCAN+rVV10": 11.2, "HSE06-D3(BJ)": 10.6, "rev-vdW-DF2": 9.4, "RPBE": null, "ωB97M-V": 11.2}, "spread_in_decades": 1.8}]}, {"of": "Backwards from the path's end over the saddle. The molecule can desorb instead, so this doesn't rank gases by how readily they react.", "rates": [{"celsius": 150, "log10_per_second": {"r²SCAN+rVV10": 7.6, "HSE06-D3(BJ)": 7.2, "rev-vdW-DF2": 7.4, "RPBE": 7.7, "ωB97M-V": 7.5}, "spread_in_decades": 0.4}, {"celsius": 250, "log10_per_second": {"r²SCAN+rVV10": 8.5, "HSE06-D3(BJ)": 8.2, "rev-vdW-DF2": 8.3, "RPBE": 8.5, "ωB97M-V": 8.4}, "spread_in_decades": 0.3}, {"celsius": 350, "log10_per_second": {"r²SCAN+rVV10": 9.1, "HSE06-D3(BJ)": 8.8, "rev-vdW-DF2": 8.9, "RPBE": 9.1, "ωB97M-V": 9.0}, "spread_in_decades": 0.3}]}]}, "notes": ["The bond Zn161–F148 is already made at the path's start, so the reagent is chemically bound there, and any barrier to that bond's forming is unknown."], "states": {"about": "All of these are r²SCAN+rVV10's, unless a key names another method. An atom's number is its place in the cell, and a bonded neighbour is any atom within about 1.3 times the sum of the covalent radii, which at a saddle can be a mere contact. Energies count from the surface before the step, with any arriving gas far away. An imaginary wavenumber is from DFT's curvature along a direction that the optimiser's model gave, so its size is a lower limit. Stiff vibrations are the harmonic ones above 1300 cm⁻¹, of the atoms around the reacting bonds alone. A slab's gap and edges are those of the whole thin slab at its k-points, surface states and underside included, so they aren't the material's own. Where a molecule has no bound empty level, its LUMO is a state of its box. The dipole is the whole cell's, and is positive where its positive end is on top.", "in_order": [{"state": "the surface before the step", "is": "a minimum", "lengths_Å": {"F148–Hf30": 1.87}, "bonded_neighbours_Å": {"Hf30": "F148 1.87, F128 2.01, F134 2.02, F117 2.02, F139 2.04, F109 2.11", "F148": "Hf30 1.87"}, "bader_charges_e": {"Hf30": 2.91, "F148": -0.66}, "gap_eV": {"r²SCAN+rVV10": 6.04, "HSE06-D3(BJ)": 7.61}, "band_edges_from_the_vacuum_eV": {"r²SCAN+rVV10": {"highest_filled": -10.82, "lowest_empty": -4.78}, "HSE06-D3(BJ)": {"highest_filled": -11.98, "lowest_empty": -4.38}}, "dipole_e_Å": 0.0}, {"state": "the arriving gas", "is": "a molecule of ZnC₄H₁₀", "lengths_Å": {"Zn161–C169": 1.93}, "bonded_neighbours_Å": {"Zn161": "C162 1.93, C169 1.93", "C169": "H171 1.10, H172 1.10, C170 1.53, Zn161 1.93"}, "bader_charges_e": {"Zn161": 0.78, "C169": -0.31}, "homo_lumo_gap_eV": {"r²SCAN+rVV10": 5.2, "HSE06-D3(BJ)": 5.56}}, {"state": "the adsorbed complex", "is": "a minimum off the path, the lowest that was found with the gas whole, which may lie at another site", "energy_eV": -0.88, "lengths_Å": {"Zn161–C169": 2.0, "C169–Hf25": 2.64, "H172–Hf25": 2.37}, "bonded_neighbours_Å": {"Hf25": "F143 1.88, F133 2.06, F110 2.06, F119 2.07, F124 2.09, F116 2.12, C169 2.64", "Zn161": "C162 1.92, C169 2.00", "C169": "H171 1.09, H172 1.10, C170 1.53, Zn161 2.00, Hf25 2.64", "H172": "C169 1.10"}, "bader_charges_e": {"Hf25": 2.87, "Zn161": 0.86, "C169": -0.45, "H172": -0.06, "sum over the atoms from the gas": 0.18}, "gap_eV": {"r²SCAN+rVV10": 2.22, "HSE06-D3(BJ)": 3.11}, "dipole_e_Å": 0.54, "other_bonds_since_the_reactants": "Hf25–C169 formed"}, {"state": "the path's start", "is": "a minimum", "energy_eV": -0.8, "lengths_Å": {"C169–Hf30": 2.37, "Zn161–F148": 2.08, "Zn161–C169": 2.19, "F148–Hf30": 1.98}, "other_bonds_since_the_reactants": "Hf30–H172 and F145–Zn161 formed"}, {"state": "the saddle", "is": "a saddle", "energy_eV": -0.78, "lengths_Å": {"C169–Hf30": 2.3, "Zn161–F148": 2.01, "Zn161–C169": 2.38, "F148–Hf30": 2.0}, "angles_deg": {"Zn161–C169–Hf30": 83, "F148–Hf30–C169": 87, "C169–Zn161–F148": 85, "Hf30–F148–Zn161": 102}, "imaginary_wavenumber_per_cm": 25, "bonded_neighbours_Å": {"Hf30": "F148 2.00, F117 2.06, F134 2.07, F128 2.08, F109 2.09, F139 2.13, C169 2.30, H172 2.33", "F148": "Hf30 2.00, Zn161 2.01", "Zn161": "C162 1.93, C169 2.38, F148 2.01, F145 2.15", "C169": "H171 1.10, H172 1.11, C170 1.55, Hf30 2.30, Zn161 2.38"}, "bader_charges_e": {"Hf30": 2.81, "F148": -0.74, "Zn161": 1.05, "C169": -0.53}, "gap_eV": {"r²SCAN+rVV10": 2.6, "HSE06-D3(BJ)": 3.54}, "dipole_e_Å": 0.57, "other_bonds_since_the_reactants": "Hf30–H172 and F145–Zn161 formed"}, {"state": "the path's end", "is": "a minimum", "energy_eV": -1.15, "lengths_Å": {"C169–Hf30": 2.2, "Zn161–F148": 1.98, "Zn161–C169": 3.76, "F148–Hf30": 2.03}, "bonded_neighbours_Å": {"Hf30": "F148 2.03, F134 2.06, F128 2.08, F117 2.08, F109 2.11, F139 2.19, C169 2.20", "F148": "Zn161 1.98, Hf30 2.03", "Zn161": "C162 1.92, F148 1.98, F145 2.01", "C169": "H171 1.10, H172 1.10, C170 1.52, Hf30 2.20"}, "bader_charges_e": {"Hf30": 2.77, "F148": -0.75, "Zn161": 1.05, "C169": -0.43}, "gap_eV": {"r²SCAN+rVV10": 2.6, "HSE06-D3(BJ)": 3.61}, "dipole_e_Å": 0.56, "other_bonds_since_the_reactants": "F145–Zn161 formed"}, {"state": "the surface after the step", "is": "a minimum", "lengths_Å": {"C169–Hf30": 2.15}, "bonded_neighbours_Å": {"Hf30": "F134 2.02, F117 2.04, F128 2.04, F139 2.10, F109 2.10, C169 2.15, C170 2.59, H174 2.22", "C169": "H172 1.09, H171 1.09, C170 1.53, Hf30 2.15"}, "bader_charges_e": {"Hf30": 2.71, "C169": -0.43}, "gap_eV": {"r²SCAN+rVV10": 2.92, "HSE06-D3(BJ)": 3.97}, "band_edges_from_the_vacuum_eV": {"r²SCAN+rVV10": {"highest_filled": -7.31, "lowest_empty": -4.39}, "HSE06-D3(BJ)": {"highest_filled": -7.94, "lowest_empty": -3.98}}, "dipole_e_Å": 0.32, "other_bonds_since_the_reactants": "Hf30–C170 and Hf30–H174 formed"}, {"state": "the leaving gas", "is": "a molecule of ZnC₂H₅F", "lengths_Å": {"Zn161–F148": 1.74}, "stiff_vibrations_per_cm": [1449, 3029, 3067], "bonded_neighbours_Å": {"F148": "Zn161 1.74", "Zn161": "F148 1.74, C162 1.90"}, "bader_charges_e": {"F148": -0.73, "Zn161": 0.99}, "homo_lumo_gap_eV": {"r²SCAN+rVV10": 6.21, "HSE06-D3(BJ)": 6.73}}]}, "structures": {"about": "Positions in Å of the reacting groups and the atoms that hold them, with the vacuum along +z. The minima and saddles are r²SCAN+rVV10's. The slab is periodic in its plane, so two bonded atoms may be printed a cell apart.", "the path's start": "Hf30 4.19 6.49 17.85; F109 5.46 6.01 16.26; F117 4.11 4.43 17.79; F128 5.81 7.75 18.17; F134 3.63 8.34 17.12; F139 2.93 6.06 16.21; F145 2.19 3.82 19.22; F148 2.39 6.66 18.64; Zn161 2.83 5.64 20.40; C162 1.85 5.76 22.06; C163 2.59 6.52 23.16; H164 1.63 4.73 22.38; H165 0.89 6.23 21.85; H166 2.78 7.56 22.88; H167 3.56 6.07 23.39; H168 2.02 6.53 24.10; C169 4.97 5.77 19.97; C170 5.17 4.48 20.79; H171 5.28 6.64 20.56; H172 5.79 5.70 19.21; H173 4.91 3.58 20.22; H174 4.58 4.47 21.71; H175 6.22 4.37 21.08", "the saddle": "Hf30 4.19 6.49 17.86; F109 5.49 5.98 16.30; F117 4.11 4.43 17.82; F128 5.81 7.76 18.14; F134 3.61 8.35 17.16; F139 2.95 6.05 16.19; F145 2.10 3.84 19.17; F148 2.32 6.60 18.57; Zn161 2.49 5.61 20.31; C162 1.73 5.90 22.07; C163 2.64 6.71 22.99; H164 1.51 4.92 22.50; H165 0.77 6.41 21.93; H166 2.83 7.71 22.60; H167 3.61 6.23 23.14; H168 2.19 6.84 23.98; C169 4.83 5.88 19.98; C170 4.93 4.55 20.77; H171 4.92 6.73 20.66; H172 5.80 5.92 19.45; H173 4.98 3.69 20.11; H174 4.10 4.38 21.47; H175 5.84 4.54 21.38", "the path's end": "Hf30 4.20 6.52 17.92; F109 5.50 5.91 16.37; F117 4.00 4.45 18.03; F128 5.87 7.77 18.09; F134 3.58 8.37 17.25; F139 2.90 6.03 16.24; F145 1.61 3.88 18.74; F148 2.32 6.55 18.68; Zn161 1.09 5.49 19.82; C162 -0.22 5.93 21.16; C163 0.21 7.10 22.04; H164 -0.40 5.03 21.75; H165 -1.14 6.15 20.61; H166 0.38 8.01 21.45; H167 1.12 6.89 22.59; H168 -0.57 7.33 22.77; C169 4.77 6.24 20.03; C170 3.94 5.38 20.97; H171 4.87 7.25 20.43; H172 5.81 5.85 20.00; H173 3.82 4.35 20.60; H174 2.94 5.81 21.11; H175 4.36 5.30 21.97"}, "notes_on_the_results": {"doubts": ["In the adsorbed complex, from which the barrier counts, the gas is bonded to Hf25 and not to the reacting site. It binds there by 0.88 eV in r²SCAN+rVV10, so much of that value may be its release, and not the reaction's own barrier."]}, "run_times": ["search for a molecule's low forms with the learned potential OrbMol-v2, 2 runs (9 to 15 atoms): 17 to 43 s each on 8 vCPUs (AMD EPYC, Intel Xeon).", "search for the step's paths with the learned potential PET-MAD and D3(BJ) (175 atoms): 11,223 s on 16 vCPUs (AMD EPYC).", "r²SCAN+rVV10 relaxation, with the learned potential PET-MAD choosing the steps, 11 runs (160 to 175 atoms): 63 to 738 s each on 16 vCPUs (AMD EPYC, Intel Xeon).", "r²SCAN+rVV10 single point, with a search for lower electronic states, 14 runs (160 to 175 atoms): 126 to 940 s each on 16 vCPUs (AMD EPYC, AMD EPYC 9755, Intel Xeon).", "r²SCAN+rVV10 relaxation of a molecule in the DFT code, with the learned potential PET-MAD choosing the steps, 3 runs (9 to 15 atoms): 20 to 74 s each on 8 vCPUs (AMD EPYC, Intel Xeon).", "r²SCAN+rVV10 single point of a molecule in the DFT code, with a search for lower electronic states, 5 runs (9 to 15 atoms): 27 to 74 s each on 8 vCPUs (AMD EPYC, AMD EPYC 9755, Intel Xeon).", "r²SCAN+rVV10 search for saddles and their ends in the DFT code, with the learned potential PET-MAD choosing the steps (175 atoms): 2,438 s on 16 vCPUs (AMD EPYC).", "rev-vdW-DF2 single point of a molecule in the DFT code, with a search for lower electronic states, 4 runs (9 to 15 atoms): 27 to 61 s each on 8 vCPUs (AMD EPYC, Intel Xeon).", "RPBE single point of a molecule in the DFT code, with a search for lower electronic states, 4 runs (9 to 15 atoms): 17 to 46 s each on 8 vCPUs (AMD EPYC, Intel Xeon).", "HSE06-D3(BJ) single point of a molecule in the DFT code, with a search for lower electronic states, 2 runs (9 to 15 atoms): 36 to 109 s each on 8 vCPUs (AMD EPYC, Intel Xeon).", "ωB97M-V single point of a molecule in the DFT code, with a search for lower electronic states, 2 runs (9 to 15 atoms): 96 to 236 s each on 8 vCPUs (AMD EPYC, Intel Xeon).", "rev-vdW-DF2 single point, with a search for lower electronic states, 3 runs (160 to 166 atoms): 76 to 216 s each on 16 vCPUs (AMD EPYC, Intel Xeon).", "RPBE single point, with a search for lower electronic states, 3 runs (160 to 166 atoms): 57 to 100 s each on 16 vCPUs (AMD EPYC).", "HSE06-D3(BJ) single point, with a search for lower electronic states (160 atoms): 26 s on one H100.", "ωB97M-V single point, with a search for lower electronic states, 2 runs (160 atoms): 65 to 72 s each on one H200.", "rev-vdW-DF2 single points on 4 structures in the DFT code, with a search for lower electronic states (175 atoms): 660 s on 16 vCPUs (Intel Xeon).", "RPBE single points on 4 structures in the DFT code, with a search for lower electronic states (175 atoms): 402 s on 16 vCPUs (AMD EPYC).", "HSE06-D3(BJ) single points on 4 structures in the DFT code, with a search for lower electronic states (175 atoms): 114 s on one H100.", "ωB97M-V single points on 4 structures in the DFT code, with a search for lower electronic states (175 atoms): 303 s on one H100.", "r²SCAN+rVV10 force constants by finite differences in the DFT code, 5 runs (160 to 175 atoms): 487 to 3,278 s each on 16 vCPUs (AMD EPYC, AMD EPYC 9755, Intel Xeon).", "r²SCAN+rVV10 force constants by finite differences in the DFT code, 2 runs (9 to 15 atoms): 151 to 539 s each on 8 vCPUs (AMD EPYC, Intel Xeon).", "search for bound states with the learned potential PET-MAD and D3(BJ) (175 atoms): 699 s on 16 vCPUs (AMD EPYC).", "HSE06-D3(BJ) single point, with a search for lower electronic states (160 atoms): 29 s on one H200.", "search for low forms with the learned potential PET-MAD and D3(BJ) (166 atoms): 2,255 s on 16 vCPUs (AMD EPYC).", "HSE06-D3(BJ) single point, with a search for lower electronic states (166 atoms): 2,490 s on 16 vCPUs (Intel Xeon).", "a run of the DFT code that needed more memory (166 atoms): 2,056 s on 16 vCPUs (Intel Xeon).", "ωB97M-V single point, with a search for lower electronic states (166 atoms): 3,121 s on 32 vCPUs (AMD EPYC).", "r²SCAN+rVV10 relaxation of a molecule in the DFT code, with the learned potential OrbMol-v2 choosing the steps, 2 runs (9 to 15 atoms): 21 s each on 16 vCPUs (AMD EPYC).", "HSE06-D3(BJ) single point of a molecule in the DFT code, with a search for lower electronic states, 2 runs (9 to 15 atoms): 10 to 13 s each on one H200.", "ωB97M-V single point of a molecule in the DFT code, with a search for lower electronic states, 2 runs (9 to 15 atoms): 15 to 20 s each on one H200."]}